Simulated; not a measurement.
{"formula": "Sr3AlSb3", "space_group": "Cmce", "property": "relaxed structure and formation energy", "method": {"name": "r²SCAN+rVV10", "program": "dft", "known_error": "On compounds with a large volume per atom in our tests, it missed measured formation enthalpies by 0.06 eV per atom and volumes by 1.7% on average."}, "notes": ["A learned potential took the relaxation's first steps, and DFT finished it. No distortion of lower symmetry was looked for, except any that an order of spins or orbitals brings, so the crystal may be unstable against one.", "The values with spin–orbit coupling rest on a further run, with no atom moved. All the others leave it out.", "The hull is built from a list of measured and predicted phases of these elements, in the same method. Most of those were relaxed by a learned potential and then loosely by DFT, which in a few left the potential's cell as it was.", "A label such as Sr1 counts that element's sites, in the structure's order.", "Without spin–orbit coupling, a narrow gap in r²SCAN+rVV10 of a compound of Sb, Te, Hg or Tl can be too wide as well as too narrow.", "With spin–orbit coupling a gap in r²SCAN+rVV10 is usually too narrow, so it needn't be nearer the real one than the gap without."], "caution": "Some of these results are doubtful; see the notes after them.", "structure": {"cell": {"a": 20.421, "b": 6.906, "c": 13.524}, "sites": [["Sr", "8f", 0, 0.1888, 0.1466], ["Sr", "16g", 0.1758, 0.1968, 0.8703], ["Al", "8d", 0.4138, 0, 0], ["Sb", "8f", 0, 0.2125, 0.3929], ["Sb", "16g", 0.1605, 0.2115, 0.6223]], "relaxed_in": "r²SCAN+rVV10", "before_relaxation": {"source": "a calculated one from the Materials Project", "space_group": "Cmce", "cell": {"a": 20.571, "b": 6.947, "c": 13.603}, "sites": [["Sr", "8f", 0, 0.1893, 0.1462], ["Sr", "16g", 0.1759, 0.1972, 0.8706], ["Al", "8d", 0.4138, 0, 0], ["Sb", "8f", 0, 0.211, 0.393], ["Sb", "16g", 0.1602, 0.2114, 0.6223]]}}, "values": {"formation_energy_eV_per_atom": -1.077, "energy_above_hull_meV_per_atom": 0, "cohesive_energy_eV_per_atom": 3.64, "band_gap_eV": 0.8, "gap_is_direct": true, "least_direct_gap_eV": 0.8, "density_g_per_cm3": 4.56, "volume_Å3_per_atom": 34.06, "magnetic_order": "none", "formation_energy_with_spin_orbit_eV_per_atom": -1.076, "band_gap_with_spin_orbit_eV": 0.62, "least_direct_gap_with_spin_orbit_eV": 0.62, "dimensions_of_bonding": 3, "is_polar": false, "nearest_neighbours_Å": {"Al–Sb": 2.68, "Sr–Al": 3.29, "Sr–Sb": 3.33}, "neighbours": {"Sr1": "6 Sb at 3.33 to 3.66 Å and 2 Al at 3.41 Å", "Sr2": "1 Al at 3.29 Å and 6 Sb at 3.35 to 3.66 Å", "Al": "4 Sb (2 at 2.68 and 2 at 2.71 Å) and 4 Sr (2 at 3.29 and 2 at 3.41 Å)", "Sb1": "2 Al at 2.71 Å (81° apart) and 6 Sr (2 at 3.33, 1 at 3.50 and 3 at 3.66 Å)", "Sb2": "1 Al at 2.68 Å and 6 Sr at 3.35 to 3.57 Å"}, "shortest_distances_of_other_pairs_Å": {"Al–Al": 3.52}, "lowest_mixture_of_other_formulas": [{"formula": "Sr11AlSb9", "space_group": "Iba2", "share_of_atoms": 0.529, "formation_energy_eV_per_atom": -1.221, "structure_is_by_analogy": true}, {"formula": "Sr3Al2Sb4", "space_group": "C2/c", "share_of_atoms": 0.454, "formation_energy_eV_per_atom": -0.893, "structure_is_by_analogy": true}, {"formula": "Al", "share_of_atoms": 0.017}], "energy_above_that_mixture_meV_per_atom": -25}, "measured": ["Measured: band gap 0.7 eV.", "Measured: density 4.58 g/cm³ (orthorhombic, X-ray density).", "Measured: density 4.68 g/cm³ (orthorhombic, directly measured density)."], "notes_on_the_results": {"notes": ["The formation energy is relative to fcc Sr (ferromagnetic in r²SCAN+rVV10, unlike the real metal; the moments lower it by about 8 meV per atom), fcc Al and rhombohedral Sb.", "Another structure of this formula, one built by analogy with a form of Ca₃AlSb₃, in space group Pnma, lies 12 meV per atom above the crystal.", "The relaxed crystal is itself among the listed phases, one from the Materials Project, and the Materials Project or the COD lists a sample in its space group.", "No moments survive from a start with parallel spins.", "The band gap is direct, at Γ.", "Its band edges weren't searched for again with spin–orbit coupling, so its gap with that may be too wide."]}, "run_times": {"relaxation_and_ground_state": ["r²SCAN+rVV10 single point, 2 runs (28 atoms): 48 s (48 k-points) and 56 s (12 k-points, spin-polarised) on 16 vCPUs (Intel Xeon).", "r²SCAN+rVV10 single point (28 atoms, 12 k-points): 38 s on 4 vCPUs (Intel Xeon).", "r²SCAN+rVV10 relaxation (28 atoms, 24 k-points, 5 steps): 92 s on 16 vCPUs (Intel Xeon).", "r²SCAN+rVV10 single point with band energies, 2 runs (28 atoms, 45 k-points): 66 s (bands at 49 k-points) and 66 s (bands at 4 k-points) on 16 vCPUs (Intel Xeon).", "r²SCAN+rVV10+SOC single point with band energies (28 atoms, 12 k-points, bands at 9 k-points): 4.3 min on 16 vCPUs (Intel Xeon).", "Together these used 2.6 vCPU-hours."]}}